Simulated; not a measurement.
{"formula": "WSiO5", "space_group": "C2/c", "property": "Seebeck coefficient against doping and temperature", "of": {"carriers": "electrons"}, "method": {"name": "Boltzmann equation at a constant relaxation time, on HSE06's bands with spin–orbit coupling, as our own script fitted them to its levels and r²SCAN's", "program": "The DFT code and BoltzTraP2 26.3.1"}, "notes": ["BoltzTraP2 interpolated the bands from 348 k-points that symmetry leaves distinct, and misses further points near the edges by about 1 meV.", "Each mass is that of one parabolic band with as many electrons and the same conductivity or Seebeck coefficient.", "While one sign of carrier conducts, the coefficient depends on how the relaxation time changes with energy, and not on its length. The second set of values has scattering in proportion to the density of states, which in doped crystals missed measurements by more, nearly always falling short, and sometimes had the wrong sign.", "Doping only moves the Fermi level in the static crystal's bands, which is crude at 10²¹ per cm³. Phonon drag and polarons are left out, and whether the crystal can be so doped or so heated isn't calculated.", "The remaining notes are on the crystal's structure and ground state.", "The gap in r²SCAN is typically 20 to 30% too narrow, by our tests."], "caution": "Some of these results are doubtful; see the notes after them.", "values": {"net_doping_per_cm3": [1e+18, 1e+19, 1e+20, 1e+21], "seebeck_coefficient_microvolt_per_K": {"300 K": [-633, -435, -243, -82], "600 K": [-718, -520, -324, -139], "900 K": [-764, -566, -368, -177]}, "seebeck_coefficient_with_scattering_by_density_of_states_microvolt_per_K": {"300 K": [-568, -371, -188, -58], "600 K": [-674, -476, -282, -114], "900 K": [-729, -530, -334, -151]}, "seebeck_coefficient_by_axis_microvolt_per_K": {"best conducting": {"300 K": [-641, -443, -251, -90], "600 K": [-730, -532, -335, -150], "900 K": [-776, -578, -380, -188]}, "second": {"300 K": [-620, -422, -229, -55], "600 K": [-683, -484, -286, -88], "900 K": [-711, -512, -314, -111]}, "third": {"300 K": [-554, -356, -160, -39], "600 K": [-641, -443, -248, -98], "900 K": [-713, -515, -320, -158]}}, "conductivity_over_relaxation_time_1e18_per_ohm_m_s": {"300 K": [0.023, 0.23, 2.2, 20], "600 K": [0.02, 0.2, 2.0, 18], "900 K": [0.018, 0.18, 1.8, 17]}, "conductivity_over_relaxation_time_by_axis_1e18_per_ohm_m_s": {"best conducting": {"300 K": [0.049, 0.49, 4.8, 46], "600 K": [0.047, 0.47, 4.6, 45], "900 K": [0.045, 0.45, 4.5, 44]}, "second": {"300 K": [0.018, 0.17, 1.7, 12], "600 K": [0.013, 0.13, 1.2, 9.4], "900 K": [0.0095, 0.095, 0.93, 7.2]}, "third": {"300 K": [0.002, 0.02, 0.17, 0.45], "600 K": [0.00093, 0.0092, 0.084, 0.47], "900 K": [0.00062, 0.0062, 0.059, 0.44]}}, "fermi_level_above_the_conduction_band_bottom_eV": {"300 K": [-0.12, -0.06, 0.0, 0.11], "600 K": [-0.31, -0.19, -0.06, 0.09], "900 K": [-0.51, -0.33, -0.15, 0.06]}, "conductivity_mass_in_electron_masses": {"300 K": [1.2, 1.2, 1.3, 1.4], "600 K": [1.4, 1.4, 1.4, 1.5], "900 K": [1.5, 1.5, 1.5, 1.6]}, "seebeck_mass_in_electron_masses": {"300 K": [2.9, 2.9, 3.0, 2.9], "600 K": [2.9, 2.9, 2.9, 2.7], "900 K": [2.7, 2.7, 2.7, 2.6]}, "highest_power_factor_over_relaxation_time_1e10_W_per_m_K2_s": {"300 K": 17, "600 K": 36, "900 K": 54}, "doping_at_that_power_factor_per_cm3": {"300 K": 3e+20, "600 K": 7e+20, "900 K": 1e+21}, "seebeck_coefficient_at_that_power_factor_microvolt_per_K": {"300 K": -151, "600 K": -162, "900 K": -177}, "gap_of_these_bands_eV": 3.8}, "structure": {"cell": {"a": 7.431, "b": 7.417, "c": 7.341, "beta": 119.5}, "sites": [["W", "4a", 0, 0, 0], ["Si", "4e", 0, 0.3775, 0.25], ["O", "4e", 0, 0.9345, 0.25], ["O", "8f", -0.001, 0.2457, 0.072], ["O", "8f", 0.2054, 0.5005, 0.3517]], "relaxed_in": "r²SCAN", "starting_structure": "a calculated one from the Alexandria database"}, "ground_state": {"method": "r²SCAN", "program": "dft", "energy_above_hull_meV_per_atom": 62, "magnetic_order": "none"}, "notes_on_the_results": {"notes": ["The bands are r²SCAN's, corrected by a fit to HSE06's own levels at 43 k-points. Near the edges the fit misses a point that is left out of it by about 2 meV, on average.", "The bands have a gap of 3.80 eV, against a gap of 2.83 eV in r²SCAN with spin–orbit coupling.", "Within 0.3 eV of their bottom, the conduction bands have minima at the zone-boundary point k = (0.5, 0.5, 0) (2 valleys). Here k is in the reciprocal axes of the conventional cell. Valleys with a barrier of under 15 meV between them count as one.", "The values without an axis are for grains of all orientations side by side. In so low a symmetry the axes are the conductivity's principal ones, which are found anew at each doping and temperature. It can conduct under 5% as well along the third as it does at best, so the coefficient there is of little use.", "The highest power factor is sought among the dopings of 10¹⁷ to 10²¹ per cm³ that give the coefficient the carriers' own sign, and leave the Fermi level within 0.5 eV of the gap. At 900 K it is still rising at one of those limits."], "on_the_method": {"known_error": "In our only tests with gaps over 1 eV in r²SCAN, on three oxides and TiCoSb, whose gaps reach 2.2 eV, it fell short of all 14 measured coefficients, typically by a third."}}, "run_times": {"this_property": ["r²SCAN+SOC single point with band energies, 5 runs (14 atoms, 54 k-points): from 10 s (bands at 12 k-points) to 39 s (bands at 141 k-points) on 16 vCPUs (AMD EPYC), summing to 1.9 min.", "Gaussian-process model of a hybrid's correction to the bands, 3 runs: 2 to 3 s each on 4 vCPUs (Intel Xeon), summing to 8 s.", "HSE06+SOC single point with band energies, 2 runs (14 atoms, 30 k-points, light settings): 97 s (bands at 13 k-points) and 1.9 min (bands at 18 k-points) on 16 vCPUs (AMD EPYC).", "BoltzTraP2, band interpolation and Boltzmann transport (14 atoms, 13 bands, 348 irreducible k-points): 11 s on 4 vCPUs (AMD EPYC).", "BoltzTraP2, band interpolation and search for valleys (14 atoms, 13 bands, 348 irreducible k-points): 6 s on 4 vCPUs (AMD EPYC).", "Together these used 89 vCPU-minutes."]}}